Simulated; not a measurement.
{"formula": "NiIr4CuGa2", "space_group": "P4/mmm", "property": "electric field gradients and quadrupole couplings", "method": {"name": "r²SCAN", "program": "our DFT code", "known_error": "These runs use our DFT code's usual PAW data, as the ground state did."}, "notes": ["The gradients are for atoms at rest. Vzz is the tensor's principal value of largest size. A coupling is the size of eQVzz/h, for the isotope's tabulated quadrupole moment Q (Stone, IAEA, INDC(NDS)-0833, 2021). A site's number counts its element's sites in the structure's order.", "Spin–orbit coupling is left out, which can move the gradients at and beside Ir. In our tests it moved some heavy elements' by next to nothing, and Bi's in Bi₂Se₃ by over half.", "The gradients are those of the magnetic state, whose order, uneven filling of the orbitals or slight distortion can give a site a gradient or an asymmetry that the structure's symmetry forbids. Where it makes a site's atoms differ, the largest is given. An NQR line leaves out the hyperfine field of that order, which would split it.", "The remaining notes are on the crystal's structure and ground state.", "r²SCAN can give a metal moments that are too large, or that the real one lacks, and can choose the wrong order."], "caution": "Some of these results are doubtful; see the notes after them.", "structure": {"cell": {"a": 4.216, "c": 5.97}, "sites": [["Ni", "1a", 0, 0, 0], ["Ir", "4i", 0, 0.5, 0.2472], ["Cu", "1d", 0.5, 0.5, 0.5], ["Ga", "1b", 0, 0, 0.5], ["Ga", "1c", 0.5, 0.5, 0]], "relaxed_in": "r²SCAN", "starting_structure": "a calculated one from the Open Quantum Materials Database"}, "values": {"sites": {"Ni": {"Vzz_1e21_V_per_m2": 1.63, "asymmetry": 0.0, "isotope": "61Ni", "quadrupole_coupling_size_MHz": 6.39, "highest_NQR_line_MHz": 3.2}, "Ir": {"Vzz_1e21_V_per_m2": 3.56, "asymmetry": 0.57, "Vzz_axis": "at right angles to c", "isotope": "191Ir", "quadrupole_coupling_size_MHz": 70.3, "highest_NQR_line_MHz": 37.0}, "Cu": {"Vzz_1e21_V_per_m2": 0.57, "asymmetry": 0.0, "isotope": "63Cu", "quadrupole_coupling_size_MHz": 3.05, "highest_NQR_line_MHz": 1.53}, "Ga1": {"Vzz_1e21_V_per_m2": 0.01}, "Ga2": {"Vzz_1e21_V_per_m2": 0.0}}}, "ground_state": {"method": "r²SCAN", "program": "our DFT code", "energy_above_hull_meV_per_atom": 46, "magnetic_order": "ferromagnetic"}, "notes_on_the_results": {"notes": ["By Löwdin's projections in our DFT code, Ir's d orbitals hold 8.14 electrons, and dxy + dx²−y² − (dxz + dyz)/2 − dz² is +0.06, with z along the axis of Vzz. These counts move charge from anions to cations, so they compare only between sites with like neighbours, and to about 0.03 electron. A positive imbalance makes Vzz more positive, but uneven p orbitals, which aren't counted, often outweigh it.", "At Ga2, Vzz is under 0.005 in size, and is counted as zero.", "The gradient at Ir is less sure than the known error says.", "The gradient at Ni is less sure than the known error says. In our repeats of gradients over 0.3 × 10²¹ V/m² that passed our other checks, our DFT code's and VASP's sizes differed by over a quarter at 17 of 48 sites of Ni, against 4% of the sites of most other elements.", "At Ni, Cu and Ga1, a coarser mesh of k-points may change the gradient by up to a quarter, or by 0.04 × 10²¹ V/m² where it is small.", "At Ga1 the asymmetry comes out as 0.00, and 69Ga's coupling and highest NQR line as 0.045 and 0.023 MHz. Only Vzz is given as a value, and it shows only that the gradient is near zero, since in a metal so small a one may be mostly the k-mesh's noise."]}, "run_times": {"this_property": ["Our DFT code, r²SCAN single point with electric field gradients (8 atoms, 3,600 k-points, spin-polarised): 35 s on 16 vCPUs (Intel Xeon).", "Our DFT code, r²SCAN single point with electric field gradients on a coarser k-mesh as a check (8 atoms, 1,694 k-points, spin-polarised): 76 s on 4 vCPUs (Intel Xeon).", "Our DFT code, r²SCAN single point (8 atoms, 1,152 k-points, spin-polarised): 39 s on 16 vCPUs (AMD EPYC).", "Together these used 25 vCPU-minutes."]}}